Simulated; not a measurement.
{"material": "amorphous As₃₁Ge₁₂Sb₉Se₄₈", "nominal_atomic_percent": {"As": 31.0, "Ge": 12.0, "Sb": 9.0, "Se": 48.0}, "how_its_cells_were_made": "A learned potential (a NEP) cooled 6 melts of about 100 atoms (starting temperature 1200 K) at 0.7 K/ps, under 0.3 GPa, and another, PET-MAD, annealed them. VASP, in r²SCAN+rVV10 without spin, then relaxed each glass's atoms and volume at 0 K. The melts were cooled under a load, which was chosen to bring six trial glasses near their measured densities. So fast a quench leaves more disorder than a real glass has, and the composition may really crystallise or unmix.", "cell": "Number 6 of 6. One cell's values scatter about the glass's.", "atoms_in_the_cell": {"As": 31, "Ge": 12, "Sb": 9, "Se": 48}, "structure": {"method": "A learned potential's quench, last relaxed in r²SCAN+rVV10 by our DFT code.", "cubic_cell_side_angstrom": 14.186, "positions_angstrom": {"As": [[11.22, 1.16, 10.75], [2.79, 6.37, 4.49], [4.24, 5.66, 6.42], [4.45, 8.25, 11.69], [5.35, 7.89, 6.25], [0.25, 5.36, 0.29], [7.61, 11.0, 9.03], [3.94, 8.59, 4.32], [10.98, 7.72, 8.54], [2.18, 1.44, 4.18], [3.86, 8.67, 8.1], [2.7, 2.32, 0.52], [12.87, 9.94, 5.63], [3.14, 12.88, 1.5], [1.08, 6.74, 6.27], [0.68, 0.98, 0.72], [2.17, 9.97, 10.72], [0.44, 7.96, 2.89], [0.56, 10.22, 3.98], [6.63, 4.59, 11.01], [0.1, 3.32, 12.99], [2.33, 9.88, 5.68], [1.19, 13.88, 2.72], [10.77, 12.67, 7.64], [11.75, 3.51, 13.2], [3.36, 11.07, 12.68], [2.48, 3.4, 2.71], [2.65, 6.49, 8.16], [9.61, 10.92, 11.95], [0.08, 3.59, 2.15], [1.92, 13.15, 13.46]], "Ge": [[9.6, 13.36, 11.16], [13.72, 11.21, 8.51], [7.8, 2.56, 5.72], [0.47, 1.62, 10.03], [8.87, 10.88, 4.76], [11.63, 0.78, 8.32], [7.0, 4.26, 2.87], [8.36, 13.01, 0.17], [0.54, 9.72, 13.92], [7.15, 10.49, 12.5], [9.85, 6.48, 11.33], [10.26, 13.46, 3.71]], "Sb": [[9.01, 6.28, 0.75], [12.99, 4.55, 4.41], [9.75, 4.26, 8.34], [7.96, 7.62, 4.42], [4.72, 0.69, 3.92], [4.17, 12.6, 7.87], [3.33, 5.78, 12.13], [9.97, 2.41, 1.97], [4.22, 2.57, 8.92]], "Se": [[11.64, 11.49, 9.61], [8.88, 4.34, 11.97], [2.76, 1.02, 10.46], [6.13, 6.41, 2.6], [9.36, 9.35, 6.4], [13.99, 1.04, 7.82], [10.68, 2.37, 6.79], [7.97, 0.28, 12.54], [7.01, 9.97, 3.63], [14.11, 12.0, 14.07], [7.47, 3.1, 0.9], [9.83, 7.88, 2.55], [11.98, 6.36, 10.32], [11.91, 0.82, 3.75], [2.59, 5.96, 0.42], [13.32, 0.22, 11.43], [5.49, 4.78, 13.11], [10.27, 11.61, 14.11], [5.48, 3.18, 4.45], [0.01, 3.88, 10.56], [8.4, 14.18, 2.23], [11.23, 1.37, 14.07], [1.24, 12.08, 9.87], [13.36, 12.26, 6.37], [0.34, 8.79, 11.72], [0.56, 4.41, 6.36], [6.48, 11.59, 0.31], [5.88, 11.41, 10.67], [8.58, 13.35, 8.94], [2.85, 9.54, 0.24], [10.84, 11.2, 3.36], [5.04, 0.79, 7.12], [6.53, 8.18, 12.88], [6.18, 2.22, 10.58], [8.73, 7.51, 9.54], [4.49, 0.69, 1.16], [13.12, 8.69, 1.12], [12.8, 7.12, 4.2], [10.19, 7.85, 13.22], [5.46, 7.64, 9.58], [6.25, 11.2, 7.09], [13.95, 8.99, 7.71], [3.16, 12.18, 5.51], [7.31, 4.27, 7.42], [10.73, 6.09, 6.76], [8.98, 4.31, 4.18], [8.6, 13.17, 5.43], [11.32, 4.77, 1.12]]}}, "density": {"method": "The volume that VASP's r²SCAN+rVV10 gave after the learned potential's quench.", "known_error": "It was about 4% under the measured density in 32 chalcogenide glasses and films.", "g_per_cm3": 4.7}, "thermal_conductivity": {"method": "Calculated by the harmonic theory of Allen and Feldman, in r²SCAN+rVV10 without spin, by our plane-wave PAW DFT code. That relaxed the cell's atoms again at its volume, to 0.003 eV/Å, and found its force constants by perturbation theory, at 300 eV and Γ. They were interpolated to 4×4×4 wavevectors. The long-ranged forces of the Born charges are left out in this cell, where the filled and empty levels at that k-point, which may be a defect's, lie within 0.5 eV, and the levels there are smeared by 0.05 eV. A mode's diffusivity sums its couplings to the others by the heat flux, and we gave that sum's delta function a Gaussian's standard deviation of 0.4 meV, which is four spacings of the lower half of the modes. The modes have Bose–Einstein statistics, and the structure is frozen at every temperature. Anharmonicity, the long free paths of sound waves, any electrons' heat and a film's interfaces are left out.", "known_error": "It usually reads low, and it failed its check on changes. For about 35 chalcogenide glasses and films at room temperature, it gave a median of about 0.75 of the measured value, and 0.6 to 1.15 for eight in ten. Most bulk selenides read about 0.7, as did Ge₂Sb₂Te₅, the best-measured film, while one laboratory's films and two Te-rich glasses mostly read high. It followed the changes among bulk Ge–Ga–Se glasses, but among like tellurides it did worse than assuming none. Other temperatures are unchecked, and many such glasses soften or crystallise below 600 K.", "at_300_k_w_per_m_k": 0.156, "along_x_y_and_z_at_300_k_w_per_m_k": [0.151, 0.151, 0.166], "by_temperature_w_per_m_k": {"100 K": 0.143, "150 K": 0.151, "200 K": 0.154, "250 K": 0.155, "300 K": 0.156, "400 K": 0.157, "500 K": 0.157, "600 K": 0.157}}, "run_times": ["r²SCAN+rVV10 relaxation, perturbation theory and Allen–Feldman sums in our DFT code (100 atoms): 949 s on 16 vCPUs (AMD EPYC)."]}